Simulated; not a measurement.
{"formula": "La3LuSe6", "space_group": "Pnnm", "property": "the gap in a hybrid whose exact exchange follows the crystal's screening at every distance", "method": {"name": "a range-separated dielectric-dependent hybrid, starting from the crystal as relaxed in r²SCAN+rVV10", "program": "dft", "run_in": "DD-RSH-CAM with spin–orbit coupling", "in_general": "DD-RSH-CAM (Chen et al., 2018, Phys. Rev. Materials 2, 073803) has full exact exchange at short range, and at long range a share 1/ε∞, by r²SCAN. Elements beyond Ni bring spin–orbit coupling, except beside some lanthanides. Zero-point motion is omitted. On 37 semiconductors without O or Cu, at measured cells, its mean error was 0.16 eV, and plain HSE06's 0.22. Many oxides' gaps are 0.5 to 1 eV too wide. The DFT code gives the permittivity, the screening and the levels. Our own scripts fit the range, and find the band edges, taking levels between the k-mesh's points from a like hybrid of shorter range."}, "structure": {"cell": {"a": 14.684, "b": 17.66, "c": 4.166}, "sites": [["La", "4g", 0.2483, 0.1003, 0], ["La", "4g", 0.3191, 0.8492, 0], ["La", "4g", 0.4512, 0.2817, 0], ["Lu", "2a", 0, 0, 0], ["Lu", "2c", 0, 0.5, 0], ["Se", "4g", 0.1039, 0.2458, 0], ["Se", "4g", 0.1248, 0.89, 0], ["Se", "4g", 0.1865, 0.71, 0], ["Se", "4g", 0.187, 0.4772, 0], ["Se", "4g", 0.4091, 0.5774, 0], ["Se", "4g", 0.4767, 0.1046, 0]], "relaxed_in": "r²SCAN+rVV10", "starting_structure": "a measured one from the Crystallography Open Database"}, "values": {"band_gap_by_DD-RSH-CAM_in_eV": 1.04, "excess_of_the_least_direct_gap_over_the_band_gap_by_DD-RSH-CAM_in_eV": 0, "electronic_permittivity_by_r²SCAN": 7.82, "inverse_range_of_the_screening_in_Å⁻¹": 1.26}, "notes_on_the_results": {"notes": ["The DFT code calculated the crystal as relaxed in r²SCAN+rVV10, with no atom moved, and made its orbitals self-consistent in the dielectric-dependent hybrid DD-RSH-CAM. Here its share of exact exchange falls from 100% at short range to 12.8% at long range, and the rest is PBE's. The share is half way down when two electrons are 0.38 Å apart.", "The share at long range is the inverse of the electronic permittivity, which by perturbation theory in r²SCAN is 7.82, the mean of the principal values 7.70, 7.73 and 8.01.", "The inverse range, μ = 1.26 Å⁻¹, is fitted to the screening, as calculated at 2464 wavevectors in the random-phase approximation on r²SCAN's bands.", "Band gap in DD-RSH-CAM, with spin–orbit coupling: 1.04 eV, direct, at Γ. Without the coupling the band gap is 1.12 eV. The change that the coupling makes was found on a coarser k-mesh."]}, "run_times": {"this_calculation": ["r²SCAN DFPT permittivity and Born charges with their ground state (40 atoms, 40 k-points, further k-points of its own for the field's response): 13 min on 16 vCPUs (AMD EPYC).", "RPA@r²SCAN dielectric matrix at one q-point with its ground state (40 atoms, 2 k-points, 4,507 empty bands, 100 eV screening cutoff): 19 min on 16 vCPUs (AMD EPYC).", "DD-RSH-CAM single point, 2 runs (40 atoms): 5.0 min (6 k-points) and 7.7 min (4 k-points) on 32 vCPUs.", "DD-RSH-CAM's screened stand-in single point with band energies, 2 runs (40 atoms, bands at 3 k-points): 6.0 min (4 k-points) and 8.2 min (6 k-points) on 32 vCPUs (AMD EPYC).", "r²SCAN+SOC single point with band energies (40 atoms, 12 k-points, with a search for the band edges over many further k-points): 3.3 min on 16 vCPUs (AMD EPYC).", "DD-RSH-CAM+SOC single point (40 atoms, 4 k-points): 42 min on 32 vCPUs (AMD EPYC).", "Together these used 46 vCPU-hours."]}}